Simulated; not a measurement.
{"formula": "LaCrTiO6", "space_group": "P-31c", "property": "orbital make-up of the electronic states", "method": {"name": "r²SCAN+U (U = 1 eV on Cr and 1.4 eV on Ti), with Löwdin's projections of the states", "program": "our DFT code", "known_error": "In our tests on eleven compounds of Cr to Ni, VASP's U, which acts on other orbitals than our DFT code's, gave the d states 1 to 9 points more of the valence edge, in one made the lowest empty state another band's, and moved the d states' centre up by up to 0.4 eV and the anion's p down by up to 0.6 in the five where those were compared, while another choice of orbitals often changes a share by 10 to 60% of itself."}, "notes": ["Our DFT code projects the states on free atoms' orbitals, made orthogonal by Löwdin's method, and our own script averages over energy, so counts and shares are approximate.", "A shell's centre is the mean energy of the middle 80% of its filled states, over all its element's atoms, and its marks are the means around their 10% and 90% points. Its count includes its share of the bonds, so a formally empty shell has one too.", "What a shell has below the lowest energy that is counted, as in the 2s bands of N, O and F, is left out, so its count can be short.", "Energies are from the valence-band top, and states are counted down to −12 eV. A shell may have gaps between its marks, so its centre is a mean and needn't be a level. Weight in a distant band can pull a mark far out, and the centre too.", "The U lowers the filled states of the shell that it acts on and raises the empty ones, so these figures depend on its size.", "The shares of the highest filled and the lowest empty state are means over any states that are degenerate with them. Those within 0.3 eV can differ, since a flatter band nearby can outweigh that state.", "The rest of the states lies in shells that aren't named, such as most elements' outer s, or in no orbital, as between the atoms. Most metals' empty p shells aren't projected on, so their neighbours' counts and shares take in part of that weight.", "The d shell of La is wide enough to take in part of the neighbours' states, so its weight in the filled states can be too high.", "The f shell of La is empty in the free atom, so its count is mixed in from other states, and its weight in the filled states depends much on the projection.", "The remaining notes are on the crystal's structure and ground state.", "r²SCAN+U can choose the wrong magnetic order, or give one to a crystal that really has none."], "caution": "The crystal's structure or ground state is in some doubt; see the notes after the results.", "values": {"filled_shells": {"La 5d": {"electrons_per_atom": 1.0, "centre_eV": -3.35, "lower_mark_eV": -4.9, "upper_mark_eV": -1.2}, "La 4f": {"electrons_per_atom": 0.2, "centre_eV": -2.25, "lower_mark_eV": -4.2, "upper_mark_eV": -0.9}, "Cr 3d": {"electrons_per_atom": 3.8, "centre_eV": -3.98, "lower_mark_eV": -5.0, "upper_mark_eV": -0.7}, "Ti 3d": {"electrons_per_atom": 1.9, "centre_eV": -3.6, "lower_mark_eV": -4.9, "upper_mark_eV": -1.7}, "O 2p": {"electrons_per_atom": 4.8, "centre_eV": -2.73, "lower_mark_eV": -4.7, "upper_mark_eV": -1.1}}, "shares_within_0.3_eV_of_the_valence_band_top_percent": {"O 2p": 49, "Cr 3d": 43, "La 5d": 2, "Ti 3d": 2, "La 4f": 1, "the rest": 4}, "shares_within_0.3_eV_of_the_conduction_band_bottom_percent": {"Cr 3d": 61, "O 2p": 28, "Ti 3d": 5, "La 5d": 2, "the rest": 4}, "shares_of_the_highest_filled_state_percent": {"O 2p": 55, "Cr 3d": 38, "La 5d": 2, "Ti 3d": 1, "the rest": 3}, "shares_of_the_lowest_empty_state_percent": {"Cr 3d": 67, "O 2p": 19, "Ti 3d": 8, "La 5d": 1, "the rest": 4}, "other_spins_edge_below_the_valence_band_top_eV": 0.7, "other_spins_edge_above_the_conduction_band_bottom_eV": 1.13, "top_and_bottom_have_opposite_spins": false}, "structure": {"cell": {"a": 5.046, "c": 10.311}, "sites": [["La", "2b", 0, 0, 0], ["Cr", "2c", "1/3", "2/3", 0.25], ["Ti", "2d", "2/3", "1/3", 0.25], ["O", "12i", 0.0126, 0.3864, 0.1468]], "relaxed_in": "r²SCAN+U (U = 1 eV on Cr and 1.4 eV on Ti)", "starting_structure": "a calculated one from the Open Quantum Materials Database"}, "ground_state": {"method": "r²SCAN+U", "program": "our DFT code", "energy_above_hull_meV_per_atom": 115, "magnetic_order": "ferromagnetic"}, "notes_on_the_results": {"notes": ["The remaining notes are on the crystal's structure and ground state.", "The electrons with a U may settle in several states, and this is the lowest that a search found in this cell.", "In our tests on oxides of tetravalent or pentavalent Cr, so narrow a gap in r²SCAN with a U was typically a quarter of HSE06's. So it may be several times too narrow, though the only one that we could set against measurement was too wide."]}, "run_times": {"this_property": ["Our DFT code, r²SCAN+U single point with density of states (18 atoms, 147 k-points, 1,014-point k-mesh for the density of states, spin-polarised): 35 s on 16 vCPUs (AMD EPYC)."]}}